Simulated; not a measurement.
{"formula": "FrBa2Co2F9", "space_group": "R3m", "property": "orbital make-up of the electronic states", "method": {"name": "r²SCAN+U (U = 2.3 eV on Co), with Löwdin's projections of the states", "program": "our DFT code", "known_error": "In our tests on eleven compounds of Cr to Ni, VASP's U, which acts on other orbitals than our DFT code's, gave the d states 1 to 9 points more of the valence edge, in one made the lowest empty state another band's, and moved the d states' centre up by up to 0.4 eV and the anion's p down by up to 0.6 in the five where those were compared, while another choice of orbitals often changes a share by 10 to 60% of itself."}, "notes": ["Our DFT code projects the states on free atoms' orbitals, made orthogonal by Löwdin's method, and our own script averages over energy, so counts and shares are approximate.", "A shell's centre is the mean energy of the middle 80% of its filled states, over all its element's atoms, and its marks are the means around their 10% and 90% points. Its count includes its share of the bonds, so a formally empty shell has one too.", "What a shell has below the lowest energy that is counted, as in the 2s bands of N, O and F, is left out, so its count can be short.", "Energies are from the valence-band top, and states are counted down to −12 eV, or −17 for Ba 5p. A shell may have gaps between its marks, so its centre is a mean and needn't be a level. Weight in a distant band can pull a mark far out, and the centre too.", "The U lowers the filled states of the shell that it acts on and raises the empty ones, so these figures depend on its size.", "The shares of the highest filled and the lowest empty state are means over any states that are degenerate with them. Those within 0.3 eV can differ, since a flatter band nearby can outweigh that state.", "The rest of the states lies in shells that aren't named, such as most elements' outer s, or in no orbital, as between the atoms. Most metals' empty p shells aren't projected on, so their neighbours' counts and shares take in part of that weight.", "The empty d shell of Ba is projected on for the shares, and not for the counts.", "The d shell of Ba is wide enough to take in part of the neighbours' states, so its weight in the filled states can be too high.", "These states are calculated without spin–orbit coupling, which would split Ba 5p.", "The remaining notes are on the crystal's structure and ground state.", "Nearly all the compounds of Fr from which the hull is built are copies of like elements' compounds, so a missing competing phase is likelier than usual.", "In our tests on five chlorides and bromides, the gap in r²SCAN with a U was up to 1.5 eV too narrow. We have tested no fluoride, whose gap may be several eV too narrow.", "r²SCAN+U can choose the wrong magnetic order, or give one to a crystal that really has none."], "caution": "The crystal's structure or ground state is in some doubt; see the notes after the results.", "values": {"filled_shells": {"Ba 5p": {"electrons_per_atom": 6.0, "centre_eV": -10.96, "lower_mark_eV": -11.3, "upper_mark_eV": -10.1}, "Co 3d": {"electrons_per_atom": 7.1, "centre_eV": -2.12, "lower_mark_eV": -5.1, "upper_mark_eV": -0.1}, "F 2p": {"electrons_per_atom": 5.8, "centre_eV": -3.34, "lower_mark_eV": -5.1, "upper_mark_eV": -1.9}}, "shares_within_0.3_eV_of_the_valence_band_top_percent": {"Co 3d": 84, "F 2p": 15, "the rest": 1}, "shares_within_0.3_eV_of_the_conduction_band_bottom_percent": {"Co 3d": 95, "F 2p": 3, "the rest": 2}, "shares_of_the_highest_filled_state_percent": {"Co 3d": 83, "F 2p": 16}, "shares_of_the_lowest_empty_state_percent": {"Co 3d": 94, "F 2p": 3, "the rest": 3}}, "structure": {"cell": {"a": 5.967, "c": 21.162}, "sites": [["Fr", "3a", 0, 0, 0], ["Ba", "3a", 0, 0, 0.2155], ["Ba", "3a", 0, 0, 0.4237], ["Co", "3a", 0, 0, 0.6092], ["Co", "3a", 0, 0, 0.8259], ["F", "9b", 0.1572, 0.8428, 0.544], ["F", "9b", 0.1611, 0.8389, 0.3187], ["F", "9b", 0.1686, 0.8314, 0.7813]], "relaxed_in": "r²SCAN+U (U = 2.3 eV on Co)", "starting_structure": "a guess, made by putting other elements into another crystal's structure, with its cell estimated from like compounds, by learned potentials and a fit to DFT's volumes"}, "ground_state": {"method": "r²SCAN+U", "program": "our DFT code", "energy_above_hull_meV_per_atom": 24, "magnetic_order": "ferrimagnetic", "kind_of_order_is_decided_in_this_method": false}, "notes_on_the_results": {"notes": ["The highest energy at which Ba 5p holds most of the states is −10.56 eV, and the next band begins 4.45 eV above that.", "The remaining notes are on the crystal's structure and ground state.", "The magnetic order is undecided, since a last start reached a state below the one that is given, and no other orders were tried there. Its opposed Co moments are equal, as in an antiferromagnet, and it counts as ferrimagnetic only because no symmetry relates their sites.", "Relaxed from bonds that are long and short in turn from ion to ion, which the starting structure's symmetry forbids, the crystal reaches a state with opposed spins that lies 14.7 meV per Co below the state that is given, with a gap of about 4.0 eV. That shifts atoms by up to 0.29 Å, and the gain includes any tilts or other moves that come with it. So it would distort, and the values are the undistorted crystal's.", "The electrons with a U may settle in several states, and this is the lowest that a search found in this cell."]}, "run_times": {"this_property": ["Our DFT code, r²SCAN+U single point with density of states, 2 runs (14 atoms, 5×5×5 k-mesh, 11×11×11 k-mesh for the density of states, spin-polarised): 44 s to 1.9 min each on 16 vCPUs.", "Of these, the runs added for the analysis of the shells (methods run: r²SCAN+U) used 30 vCPU-minutes.", "Of these, the runs added for the analysis of the band edges (methods run: r²SCAN+U) used 12 vCPU-minutes.", "A calculation may also rest on runs that weren't added for it."]}}